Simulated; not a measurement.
{"formula": "CuMnGaO4", "space_group": "P4_122", "property": "magnetocrystalline anisotropy and orbital moments", "method": {"name": "r²SCAN with spin–orbit coupling, by second variation with a local stand-in for r²SCAN's exchange–correlation kernel in the spins' response", "program": "dft", "known_error": "Our tests hardly cover such a crystal, and so don't give its error."}, "notes": ["Orbital moments are means over a site's atoms, within atomic spheres, in second variation, and positive where parallel to the atom's spin.", "The finest k-mesh has 512 points, with 160 empty bands and a smearing of 0.05 eV.", "The anisotropy is for 0 K, and includes the dipolar energy. We haven't tested the orbital moments against measurements.", "An element's sites are numbered as they come in the structure.", "The remaining notes are on the crystal's structure and ground state.", "In our tests on oxides, the gap in r²SCAN with a U missed measured ones by 0.5 eV on average, and was about as often too wide as too narrow.", "r²SCAN+U can choose the wrong magnetic order, or give one to a crystal that really has none."], "caution": "Some of these results are doubtful; see the notes after them.", "values": {"anisotropy_constant_MJ_per_m3": 0.0046, "anisotropy_energy_meV_per_magnetic_atom": 0.0021, "easy_axis": "c", "direction_is_clear_of_the_known_error": false, "spin_magnetisation_T": 0.48, "orbital_moments_μB": {"spins along c": {"Cu": 0.026, "Mn": -0.014, "O1": -0.001}, "spins along a": {"Cu": 0.028, "Mn": -0.015, "O1": -0.002}}}, "structure": {"cell": {"a": 5.889, "c": 8.317}, "sites": [["Cu", "4c", 0.2502, 0.2502, 0.375], ["Mn", "4a", 0, 0.2478, 0], ["Ga", "4b", 0.5, 0.2497, 0], ["O", "8d", 0.0245, 0.2438, 0.7673], ["O", "8d", 0.2438, 0.4671, 0.9878]], "relaxed_in": "r²SCAN+U (U = 3 eV on Cu and 1.7 eV on Mn)", "starting_structure": "a calculated one from the Open Quantum Materials Database"}, "ground_state": {"method": "r²SCAN+U", "program": "dft", "energy_above_hull_meV_per_atom": 36, "magnetic_order": "ferromagnetic"}, "notes_on_the_results": {"notes": ["These values may be far off, even in sign, since it is an insulator whose Cu has 5 of one spin's d orbitals, and 5 of the other's, over 80% full.", "Spin–orbit coupling is added to the collinear state by second variation. In r²SCAN the spin moments within atomic spheres are Cu −0.16, Mn 2.78 μB. This calculation leaves out the U, so its moments and gap differ from the ground state's. Without spin–orbit coupling, and on a rough k-mesh, the gap is about 0.4 eV.", "The easy axis comes out as c. Spins at right angles to it, along a, cost 0.0021 meV per magnetic atom more, so K = 0.0046 MJ/m³, to within about 0.0001 from the k-points and their smearing. K is less than semilocal functionals usually miss by in an insulator, so which direction is easier isn't settled.", "In meV per magnetic atom, the energy along a less that along c is made of −0.0130 from spin–orbit coupling in second variation and +0.0151 from the dipolar fields of every atom's moment, an anion's too (without a sample's shape). Half the change in each element's spin–orbit energy is Cu −0.0170, Mn +0.0059, Ga +0.0013, O −0.0031. That splits what two elements cause together equally between them, and would add up to the first part if second order were exact.", "The anisotropy field 2|K|/M would be 0.0241 T and the hardness 0.16, but no field, magnetic hardness or energy product is given as a value, since K's sign isn't settled."]}, "run_times": {"this_property": ["r²SCAN single point with force-theorem magnetic anisotropy, 2 runs (28 atoms, 64 k-points, spin-polarised): 1.9 min and 2.9 min (512-point k-mesh for the non-self-consistent bands) on 16 vCPUs.", "pymatgen, Ewald sums of magnetic dipoles: 1 s on 4 vCPUs (AMD EPYC).", "Together these used 78 vCPU-minutes."]}}